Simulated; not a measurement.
{"formula": "Y6Bi3SbSe2", "space_group": "C2/m", "property": "orbital make-up of the electronic states", "method": {"name": "r²SCAN+rVV10, with Löwdin's projections of the states", "program": "our DFT code", "known_error": "In our tests on 61 crystals, our DFT code and VASP agreed within 0.05 eV on a centre and 1 point on a share nine times in ten, but another choice of orbitals often changes a share by 10 to 60% of itself, and typically moves a centre by 0.1 eV, or by 0.3 for an early metal's d and 0.7 for a metal's p."}, "notes": ["Our DFT code projects the states on free atoms' orbitals, made orthogonal by Löwdin's method, and our own script averages over energy, so counts and shares are approximate.", "A shell's centre is the mean energy of the middle 80% of its filled states, over all its element's atoms, and its marks are the means around their 10% and 90% points. Its count includes its share of the bonds, so a formally empty shell has one too.", "Energies are from the Fermi level, and states are counted down to −17 eV. A shell may have gaps between its marks, so its centre is a mean and needn't be a level. Weight in a distant band can pull a mark far out, and the centre too.", "Densities of states are of both spins, and are converged to about 5%, except beside narrow peaks and in dips. Those at the Fermi level are averaged over about 0.1 eV, so beside a steep edge they take in its tail.", "The rest of the states lies in shells that aren't named, such as most elements' outer s, or in no orbital, as between the atoms. Most metals' empty p shells aren't projected on, so their neighbours' counts and shares take in part of that weight.", "The d shell of Y is wide enough to take in part of the neighbours' states, so its weight in the filled states and at the Fermi level can be too high.", "These states are calculated without spin–orbit coupling, which would split Bi 6p, Sb 5p and Se 4p."], "structure": {"cell": {"a": 7.47, "b": 12.929, "c": 7.469, "beta": 109.49}, "sites": [["Y", "4i", 0.2397, 0, 0.7359], ["Y", "8j", 0.2492, 0.3307, 0.74], ["Bi", "2a", 0, 0, 0], ["Bi", "4g", 0, 0.3359, 0], ["Sb", "2d", 0, 0.5, 0.5], ["Se", "4h", 0, 0.1669, 0.5]], "relaxed_in": "r²SCAN+rVV10", "starting_structure": "a calculated one from the Alexandria database"}, "values": {"filled_shells": {"Y 4d": {"electrons_per_atom": 2.0, "centre_eV": null, "lower_mark_eV": null, "upper_mark_eV": -0.7}, "Bi 6s": {"electrons_per_atom": 1.6, "centre_eV": -11.4, "lower_mark_eV": -11.8, "upper_mark_eV": -10.8}, "Bi 6p": {"electrons_per_atom": 3.9, "centre_eV": -2.81, "lower_mark_eV": -4.3, "upper_mark_eV": -1.7}, "Sb 5s": {"electrons_per_atom": 1.5, "centre_eV": -10.05, "lower_mark_eV": -10.1, "upper_mark_eV": -9.3}, "Sb 5p": {"electrons_per_atom": 3.9, "centre_eV": -3.13, "lower_mark_eV": -4.5, "upper_mark_eV": -1.9}, "Se 4p": {"electrons_per_atom": 4.7, "centre_eV": -4.96, "lower_mark_eV": -5.6, "upper_mark_eV": -3.5}}, "states_at_the_fermi_level_per_eV_per_atom": 0.31, "mean_states_per_eV_per_atom_in_ranges_from_the_fermi_level": {"−1.5 to 0 eV": 0.16, "−0.3 to 0 eV": 0.26, "0 to 0.3 eV": 0.41, "0 to 1.5 eV": 0.59}, "shares_at_the_fermi_level_percent": {"Y 4d": 81, "Bi 6p": 8, "Se 4p": 3, "Sb 5p": 2, "the rest": 6}, "states_at_the_fermi_level_per_eV_per_atom_of_its_element": {"Y 4d": 0.51, "Bi 6s": 0.003, "Bi 6p": 0.1, "Sb 5s": 0.005, "Sb 5p": 0.085, "Se 4p": 0.05}}, "ground_state": {"method": "r²SCAN+rVV10", "program": "our DFT code", "energy_above_hull_meV_per_atom": 15, "magnetic_order": "none"}, "notes_on_the_results": {"notes": ["Part of Y 4d lies far down, among the s bands, which pull its lower mark down to −8.8 eV, and can pull its centre too, which comes out at −3.23 eV, so neither is given as a value.", "Within 1.5 eV of the Fermi level the density of states, per eV and atom and averaged over about 0.1 eV, is highest (0.99) at the upper end of that range. Within 1.5 eV of the Fermi level it is lowest (0.10) at −1.05 eV."]}, "run_times": {"this_property": ["Our DFT code, r²SCAN+rVV10 single point with density of states (12 atoms, 180 k-points, 1,210-point k-mesh for the density of states): 77 s on 16 vCPUs (AMD EPYC)."]}}